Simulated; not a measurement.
{"formula": "V2W3Mo2", "space_group": "C2/m", "property": "relaxed structure and formation energy", "method": {"name": "r²SCAN", "program": "dft", "known_error": "On alloys and other crystals with few anions or none in our tests, it missed measured formation enthalpies by 0.05 eV per atom and volumes by 1.5% on average. Its competing phases and elements may have used any of our builds. Put on one zero, their energies agreed within 0.13 meV per atom in nine of ten, but about one magnetic run in fifty ended in another state."}, "notes": ["A learned potential took the relaxation's first steps, and DFT finished it. No distortion of lower symmetry was looked for, except any that an order of spins or orbitals brings, so the crystal may be unstable against one.", "The values with spin–orbit coupling rest on a further run, with no atom moved. All the others leave it out.", "The hull is built from a list of measured and predicted phases of these elements, in the same method. Most of those were relaxed by a learned potential and then loosely by DFT, which in a few left the potential's cell as it was.", "In our tests the cohesive energies of 22 transition metals missed by 0.4 eV per atom on average, and a compound carries its elements' errors in proportion.", "The states at the Fermi level are averaged over about 0.1 eV.", "A label such as W1 counts that element's sites, in the structure's order.", "The formation energy is relative to bcc V, bcc W and bcc Mo."], "values": {"formation_energy_eV_per_atom": -0.091, "energy_above_hull_meV_per_atom": 17, "cohesive_energy_eV_per_atom": 6.45, "band_gap_eV": 0.0, "states_at_fermi_level_per_eV_per_atom": 0.46, "unenhanced_sommerfeld_coefficient_mJ_per_K2_per_mol_of_atoms": 1.09, "density_g_per_cm3": 13.32, "volume_Å3_per_atom": 15.05, "magnetic_order": "none", "formation_energy_with_spin_orbit_eV_per_atom": -0.082, "band_gap_with_spin_orbit_eV": 0.0, "states_at_fermi_level_with_spin_orbit_per_eV_per_atom": 0.46, "dimensions_of_bonding": 3, "is_polar": false, "nearest_neighbours_Å": {"V–Mo": 2.65, "V–W": 2.67, "W–Mo": 2.7}, "neighbours": {"V": "5 Mo (2 at 2.65, 2 at 2.69 and 1 at 3.11 Å), 4 W (2 at 2.67, 1 at 3.05 and 1 at 3.12 Å) and 5 V (2 at 2.70, 1 at 3.09 and 2 at 3.11 Å)", "W1": "4 Mo at 2.71 Å, 8 W (4 at 2.72, 2 at 3.11 and 2 at 3.12 Å) and 2 V at 3.12 Å", "W2": "3 V (2 at 2.67 and 1 at 3.05 Å), 4 Mo (2 at 2.70, 1 at 3.12 and 1 at 3.18 Å) and 7 W (4 at 2.72 to 2.74 and 3 at 3.11 to 3.12 Å)", "Mo": "5 V (2 at 2.65, 2 at 2.69 and 1 at 3.11 Å), 6 W (4 at 2.70 to 2.71 and 2 at 3.12 to 3.18 Å) and 3 Mo (1 at 3.04 and 2 at 3.11 Å)"}, "lowest_mixture_of_other_formulas": [{"formula": "VW3", "space_group": "Fm-3m", "share_of_atoms": 0.571, "formation_energy_eV_per_atom": -0.092, "structure_is_from": "the Materials Project"}, {"formula": "VMo2", "space_group": "I4/mmm", "share_of_atoms": 0.429, "formation_energy_eV_per_atom": -0.131, "structure_is_from": "Alexandria"}], "energy_above_that_mixture_meV_per_atom": 17}, "structure": {"cell": {"a": 9.876, "b": 3.114, "c": 6.916, "beta": 97.73}, "sites": [["V", "4i", 0.1424, 0, 0.4307], ["W", "2a", 0, 0, 0], ["W", "4i", 0.2845, 0, 0.8512], ["Mo", "4i", 0.4289, 0, 0.2908]], "relaxed_in": "r²SCAN", "before_relaxation": {"source": "a calculated one from the Alexandria database", "space_group": "C2/m", "cell": {"a": 9.92, "b": 3.132, "c": 6.962, "beta": 97.78}, "sites": [["V", "4i", 0.1425, 0, 0.4306], ["W", "2a", 0, 0, 0], ["W", "4i", 0.2844, 0, 0.8511], ["Mo", "4i", 0.4294, 0, 0.2913]]}}, "notes_on_the_results": {"notes": ["No lower state came from starting with parallel or opposed spins."]}, "run_times": {"relaxation_and_ground_state": ["The learned potential PET-OMat, first guess at the structure, which DFT may not use (7 atoms): 10 s on 4 vCPUs (AMD EPYC).", "r²SCAN single point, 7 runs (7 atoms): from 14 s (384 k-points, light settings) to 44 s (400 k-points, spin-polarised, light settings) on 4 vCPUs (Intel Xeon), summing to 2.9 min.", "r²SCAN single point, 5 runs: from 10 s (7 atoms, 960 k-points) to 26 s (14 atoms, 192 k-points, spin-polarised, light settings) on 16 vCPUs (AMD EPYC), summing to 74 s.", "r²SCAN relaxation, 2 runs (7 atoms, 5 steps): 12 s (384 k-points) and 17 s (960 k-points) on 16 vCPUs (AMD EPYC).", "r²SCAN single point with band energies (7 atoms, 450 k-points, bands at 578 k-points): 13 s on 16 vCPUs (AMD EPYC).", "r²SCAN single point with density of states (7 atoms, 225 k-points, 1,800-point k-mesh for the density of states): 14 s on 16 vCPUs (AMD EPYC).", "r²SCAN+SOC single point with density of states (7 atoms, 225 k-points, 1,800-point k-mesh for the density of states): 33 s on 16 vCPUs (AMD EPYC).", "Together these used 56 vCPU-minutes."]}}